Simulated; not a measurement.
{"property": "adsorption energy", "adsorbate": "Si(nPr)(OMe)3", "adsorbate_name": "trimethoxy(propyl)silane", "adsorbate_formula": "C6H16O3Si", "surface": "TiN(111), with a full layer of NH in the places of the next N", "series": ["Adsorption of Si(nPr)(OMe)3 on TiN(111), changing how the surface is ended"], "definition": "The energy of the slab with one adsorbate, less those of the relaxed clean slab and the free adsorbate, so that a negative one means binding. It has no zero-point, thermal or spin–orbit term.", "method": "Plane-wave PAW DFT, with a dipole correction and Gaussian smearing of 0.2 eV, extrapolated to none. r²SCAN+rVV10 relaxed the slabs at a cutoff of 570 eV with a shifted 2×2 mesh, and their energies are single points with a shifted 3×3 mesh. rev-vdW-DF2 and vdW-DF2 each relaxed the lowest structure and its references again, with no search of its own (so a looser form may be lower in it) and with the slab scaled to its own lattice, at 510 eV (570 for vdW-DF2). The free adsorbate is in a box, at Γ with 0.01 eV of smearing, relaxed from a conformer that the learned potential OrbMol chose. The DFT code's cutoffs are the middle of a smooth edge, and its single points have its search for lower electronic states. The slab's runs have no spin.", "slab": "The slab was cut from the bulk crystal, with 7 atomic layers, of which 4 are Ti. The lowest 3 are held at the bulk's places. A held layer of O covers its back. Its pattern was then repeated in a wider cell. Its cell has 76 Ti, 76 N, 19 H and 19 O, and one adsorbate on one side, which is 0.68 per nm².", "search": "The learned potential PET-MAD with D3 and another learned potential proposed poses from 240 starts and 48 further moves. DFT took a few steps in 10 trials, and went on to relax 4. The search was for the whole molecule, and didn't look for its reactions, whose products may lie much lower. Starts were put in contact, so a barrier may lie between the gas and a structure here.", "known_errors": "This sort of face wasn't checked against measurements. On others r²SCAN+rVV10 mostly bound small adsorbates too strongly, with mean errors of 23% for atoms, radicals and CO on bare metals, 31% for other molecules there and 41% on bare conducting compounds. Against the RPA on its own structures, on Cu, Ru, Mo and TiN, r²SCAN+rVV10 bound molecules more strongly by 0.42 eV on average (44%, in 38 cases), and atoms and radicals by 0.45 eV (12%, in 17). rev-vdW-DF2 did so by 21% and 13%. In 70 random cases, two searches that were at least as thorough as this one differed by over 0.05 eV in five (by up to 1.2 eV, or about 50%), and in a sixth only one of them found a minimum with the molecule whole. So a lower structure is missed in a few per cent or more. In 25 cases, 1.3 to 2 times the area moved the energy by 0.02 eV on average (1%), and 0.19 at most. On ten metallic faces two more held layers moved CO's and O's energies by 0.06 eV on average (2%), and by 0.13 at most.", "notes": ["The full, ordered layer is an idealised ending."], "adsorption_energy_eV": {"r²SCAN+rVV10": -0.76, "rev-vdW-DF2": -0.65, "vdW-DF2": -0.69}, "agreement": "The 3 functionals agree on the sign. They span 0.11 eV, or 14% of r²SCAN+rVV10's value.", "log10_of_the_desorption_rate_per_s": {"about": "Only an estimate, which takes the binding energy for the barrier. Its prefactor of 1e16 per second is assumed, and could be off by two or three powers of ten. Each 0.1 eV of error in the energy is about another, and r²SCAN+rVV10 mostly binds too strongly, so the true rate is probably higher, and may lie outside the range. A reaction may come first.", "150 °C": {"r²SCAN+rVV10": 7, "range_over_the_functionals": [7, 8]}, "300 °C": {"r²SCAN+rVV10": 9, "range_over_the_functionals": [9, 10]}}, "in_r²SCAN+rVV10": {"geometry": {"about": "A bond here is a distance within 0.4 Å of the sum of two covalent radii, or 0.3 Å with H.", "binding": "No atom of it is within bonding distance of the surface, and it has no ordinary hydrogen bond.", "pair_that_comes_nearest_to_a_bond_ang": {"adsorbate H to surface H": 1.99}, "height_of_its_lowest_O_over_the_outermost_N_ang": 2.98, "largest_move_in_the_slab_but_for_H_ang": {"Ti": 0.02}, "shortest_distance_to_its_periodic_images_ang": 6.31}, "parts_of_the_energy_eV": {"straining_the_slab": 0.04, "straining_the_adsorbate": 0.01, "between_its_periodic_images_without_the_slab": 0.0, "joining_the_two_in_those_shapes": -0.81}, "rVV10's_term_within_the_whole_eV": -0.56, "bader_charges_e": {"net_on_the_adsorbate's_atoms": -0.02}, "dipole_of_the_free_adsorbate_debye": 1.21, "work_function_clean_and_covered_eV": [2.49, 2.22], "other_relaxed_structures": [{"binding": "No atom of it is within bonding distance of the surface. It accepts 1 hydrogen bond.", "energy_from_the_same_zero_eV": -0.75}, {"binding": "No atom of it is within bonding distance of the surface. It accepts 2 hydrogen bonds.", "energy_from_the_same_zero_eV": -0.75}], "structure": {"about": "In Å, from the slab's nearest atom, with z along the outward normal.", "cell_ang": [[13.02, 0.0, 0.0], [-6.51, 11.276, 0.0], [0.0, 0.0, 34.0]], "adsorbate": ["Si -2.26 2.68 2.68", "C -1.19 -1.38 2.33", "C -2.06 -0.14 2.50", "C -1.30 1.16 2.25", "H -1.76 -2.30 2.51", "H -0.79 -1.44 1.31", "H -0.35 -1.37 3.02", "H -2.92 -0.20 1.82", "H -2.49 -0.14 3.52", "H -0.36 1.17 2.82", "H -1.01 1.23 1.19", "C -1.54 2.65 5.26", "O -2.57 2.76 4.29", "H -1.14 1.63 5.30", "H -1.97 2.88 6.24", "H -0.72 3.34 5.06", "C -1.86 5.30 2.32", "O -1.39 3.96 2.17", "H -0.99 5.96 2.36", "H -2.48 5.58 1.47", "H -2.43 5.42 3.25", "C -4.92 2.13 2.44", "O -3.73 2.76 1.98", "H -5.09 1.20 1.89", "H -4.86 1.91 3.51", "H -5.76 2.80 2.27"], "nearest_atoms_of_the_slab": ["H 0.00 0.00 0.00", "H -2.54 -1.80 0.01", "H -3.26 4.05 0.00", "H -2.94 1.28 0.00", "H 0.26 -2.99 0.01", "H -0.47 3.11 0.00", "H -0.75 5.92 0.00", "H -5.55 2.43 0.00", "H -3.56 7.16 0.01", "H -5.25 -0.59 0.01", "N -0.10 0.02 -1.01", "N -2.86 1.21 -1.00", "N -0.45 2.99 -1.01", "N -2.51 -1.76 -1.00", "N -3.19 4.17 -1.00", "N 0.24 -2.95 -1.00", "N -0.79 5.95 -1.01", "N -3.54 7.14 -1.00", "N -5.59 2.39 -1.01", "N -5.25 -0.58 -1.00", "H -5.91 5.34 0.01", "H -7.99 0.61 0.01", "H -8.33 3.58 0.01", "H -2.16 -4.73 0.01", "Ti -2.51 5.75 -2.05", "H 2.29 1.81 0.01", "Ti -1.82 -0.18 -2.05", "Ti 0.58 1.61 -2.07"]}}, "as_the_other_functionals_relaxed_it": {"rev-vdW-DF2": {"lattice_longer_by_percent": 0.1, "distance_from_its_O_to_H_ang": 2.33}, "vdW-DF2": {"lattice_longer_by_percent": 2.5, "distance_from_its_O_to_H_ang": 2.32}}, "orbital_levels_from_the_vacuum_eV": {"about": "An empty level within 1.2 eV of the vacuum is left out.", "r²SCAN+rVV10": {"free_adsorbate": {"highest_filled": -6.64}}}, "runs_below": "They are those on the slab with its adsorbate, and any that ran out of memory. The references' had like inputs, and are left out with their warnings. The first steps were stopped after six on purpose, which the DFT code can call a failure.", "run_times": ["relaxations with a learned potential, and not DFT (216 atoms): 63 s on one shared H100.", "search for poses with the learned potential PET-MAD-S 1.6.0 and D3 (216 atoms): 3,621 s on 16 vCPUs (AMD EPYC).", "run in the DFT code that needed more memory, 8 runs: 147 to 892 s each on 8 vCPUs (AMD EPYC, Intel Xeon).", "r²SCAN+rVV10 first steps from several poses in the DFT code, 3 runs (216 atoms): 1,242 to 3,004 s each on 16 vCPUs (Intel Xeon).", "r²SCAN+rVV10 relaxation, 4 runs (216 atoms): 496 to 2,097 s each on 16 vCPUs (Intel Xeon).", "r²SCAN+rVV10 single point, 4 runs (216 atoms): 332 to 916 s each on 32 vCPUs (AMD EPYC, Intel Xeon).", "rev-vdW-DF2 relaxation (216 atoms): 1,724 s on 16 vCPUs (Intel Xeon).", "rev-vdW-DF2 single point (216 atoms): 364 s on 32 vCPUs (Intel Xeon).", "vdW-DF2 relaxation (216 atoms): 1,791 s on 16 vCPUs (Intel Xeon).", "vdW-DF2 single point (216 atoms): 400 s on 32 vCPUs (Intel Xeon)."]}